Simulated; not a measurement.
{"formula": "Ni4PtSe8", "space_group": "C2/m", "property": "relaxed structure and formation energy", "method": {"name": "r²SCAN", "program": "dft", "known_error": "On magnetic metals in our tests, it missed measured formation enthalpies by 0.08 eV per atom and volumes by 2% on average. Its competing phases and elements may have used any of our builds. Put on one zero, their energies agreed within 0.13 meV per atom in nine of ten, but about one magnetic run in fifty ended in another state."}, "notes": ["A learned potential took the relaxation's first steps, and DFT finished it. No distortion of lower symmetry was looked for, except any that an order of spins or orbitals brings, so the crystal may be unstable against one.", "The hull is built from a list of measured and predicted phases of these elements, in the same method. Most of those were relaxed by a learned potential and then loosely by DFT, which in a few left the potential's cell as it was.", "In our tests the cohesive energies of 22 transition metals missed by 0.4 eV per atom on average, and a compound carries its elements' errors in proportion.", "The states at the Fermi level are averaged over about 0.1 eV.", "A label such as Ni1 counts that element's sites, in the structure's order.", "The formation energy is relative to ferromagnetic fcc Ni, fcc Pt and trigonal Se.", "Our list of phases has no other structure of this formula, so none was compared."], "caution": "Some of these results are doubtful; see the notes after them.", "values": {"formation_energy_eV_per_atom": -0.297, "energy_above_hull_meV_per_atom": 82, "cohesive_energy_eV_per_atom": 3.72, "band_gap_eV": 0.0, "states_at_fermi_level_per_eV_per_atom": 0.56, "unenhanced_sommerfeld_coefficient_mJ_per_K2_per_mol_of_atoms": 1.31, "density_g_per_cm3": 7.25, "volume_Å3_per_atom": 18.7, "magnetic_order": "antiferromagnetic", "kind_of_order_is_decided_in_this_method": false, "net_moment_μB_per_formula_unit": 0.0, "dimensions_of_bonding": 3, "is_polar": false, "nearest_neighbours_Å": {"Ni–Se": 2.34, "Pt–Se": 2.56}, "neighbours": {"Ni1": "6 Se (2 at 2.35 and 4 at 2.44 Å) [NiSe₆ octahedron, angles 78 to 96°]", "Ni2": "6 Se at 2.34 to 2.50 Å and 1 Pt at 2.86 Å [NiSe₆ octahedron, angles 81 to 98°]", "Pt": "6 Se (4 at 2.56 and 2 at 2.57 Å) and 2 Ni at 2.86 Å [PtSe₆ octahedron]", "Se1": "3 Ni (2 at 2.44 and 1 at 2.50 Å) and 1 Pt at 2.57 Å", "Se2": "3 Ni (1 at 2.34 and 2 at 2.35 Å)", "Se3": "3 Ni (1 at 2.40, 1 at 2.44 and 1 at 2.46 Å) and 1 Pt at 2.56 Å"}, "shortest_distances_of_other_pairs_Å": {"Ni–Ni": 3.32}, "lowest_mixture_of_other_formulas": [{"formula": "Ni3Se4", "space_group": "Fd-3m", "share_of_atoms": 0.538, "formation_energy_eV_per_atom": -0.368, "structure_is_from": "the Materials Project"}, {"formula": "NiSe2", "space_group": "Pa-3", "share_of_atoms": 0.231, "formation_energy_eV_per_atom": -0.325, "structure_is_from": "the Materials Project"}, {"formula": "PtSe2", "space_group": "P-3m1", "share_of_atoms": 0.231, "formation_energy_eV_per_atom": -0.458, "structure_is_from": "the Materials Project"}], "energy_above_that_mixture_meV_per_atom": 82}, "structure": {"cell": {"a": 11.01, "b": 7.125, "c": 8.183, "beta": 130.76}, "sites": [["Ni", "4g", 0, 0.2668, 0], ["Ni", "4i", 0.2655, 0, 0.512], ["Pt", "2c", 0, 0, 0.5], ["Se", "4i", 0.0197, 0, 0.8311], ["Se", "4i", 0.4652, 0, 0.1699], ["Se", "8j", 0.2193, 0.251, 0.6725]], "relaxed_in": "r²SCAN", "before_relaxation": {"source": "a calculated one from the Alexandria database", "space_group": "C2/m", "cell": {"a": 10.83, "b": 7.213, "c": 8.228, "beta": 130.12}, "sites": [["Ni", "4g", 0, 0.266, 0], ["Ni", "4i", 0.2637, 0, 0.5118], ["Pt", "2c", 0, 0, 0.5], ["Se", "4i", 0.0237, 0, 0.8356], ["Se", "4i", 0.4642, 0, 0.1699], ["Se", "8j", 0.2196, 0.2549, 0.6737]]}}, "notes_on_the_results": {"notes": ["Through its 6 Se, Ni1 shares edges with 6 Ni, and corners with 4 Pt. Through its 6 Se, Ni2 shares a face with 1 Pt, edges with 6 Ni, and corners with 2 Pt. Through its 6 Se, Pt shares faces with 2 Ni, and corners with 12 Ni.", "The magnetic order is undecided, since the lowest states are too close to rank with confidence. DFT often gives a metal weak moments that the real one lacks, so this one's may not be real.", "Its bands and formation energy have no values with spin–orbit coupling, since the further runs for that didn't find the crystal's magnetic state again. Those runs have no gap, with the coupling or without it."]}, "run_times": {"relaxation_and_ground_state": ["The learned potential PET-OMat, first guess at the structure, which DFT may not use (13 atoms): 7 s on 4 vCPUs (Intel Xeon).", "r²SCAN single point, 2 runs (13 atoms): 44 s (180 k-points, light settings) and 48 s (45 k-points, spin-polarised) on 4 vCPUs (Intel Xeon).", "r²SCAN single point, 12 runs: from 13 s (13 atoms, 192 k-points, spin-polarised, light settings) to 1.8 min (13 atoms, 360 k-points, spin-polarised) on 16 vCPUs, summing to 8.7 min.", "r²SCAN relaxation (13 atoms, 180 k-points, spin-polarised, 7 steps): 41 s on 16 vCPUs (AMD EPYC).", "r²SCAN single point with band energies (13 atoms, 360 k-points, bands at 258 k-points, spin-polarised): 1.8 min on 16 vCPUs (AMD EPYC).", "r²SCAN single point with density of states (13 atoms, 80 k-points, 640-point k-mesh for the density of states, spin-polarised): 61 s on 16 vCPUs (AMD EPYC).", "r²SCAN+SOC single point with density of states (13 atoms, 80 k-points, 640-point k-mesh for the density of states): 4.8 min on 16 vCPUs (AMD EPYC).", "Together these used 4.6 vCPU-hours."]}}